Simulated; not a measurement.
{"formula": "BaAg2AuBr8", "space_group": "P-1", "property": "Mössbauer parameters", "of": {"nucleus": "197Au"}, "method": {"name": "r²SCAN+rVV10", "program": "dft", "known_error": "Those of linear gold(I) were 11 to 38% too small, and those of square-planar gold(III) up to 1.9 mm/s off, most of all where the measured one is near zero."}, "notes": ["Spin–orbit coupling is left out, which can move the gradients at and beside Au. In our tests it moved some heavy elements' by next to nothing, and Bi's in Bi₂Se₃ by over half."], "caution": "The crystal's structure or ground state is in some doubt; see the notes after the results.", "values": {"sites": {"Au": {"isomer_shift_mm_per_s": null, "quadrupole_splitting_mm_per_s": 0.76, "Vzz_1e21_V_per_m2": 6.7, "asymmetry": 0.68, "Vzz_axis": "at 89° to its shortest bond (to Br)"}}}, "structure": {"cell": {"a": 5.428, "b": 8.874, "c": 8.725, "alpha": 109.37, "beta": 110.06, "gamma": 88.21}, "sites": [["Ag", "2i", 0.2988, 0.6557, 0.5589], ["Ba", "1a", 0, 0, 0], ["Au", "1c", 0, 0.5, 0], ["Br", "2i", 0.1921, 0.3392, 0.4293], ["Br", "2i", 0.2141, 0.745, 0.2422], ["Br", "2i", 0.3857, 0.3513, 0.078], ["Br", "2i", 0.3588, 0.958, 0.7459]], "relaxed_in": "r²SCAN+rVV10", "starting_structure": "a calculated one from the Alexandria database"}, "ground_state": {"method": "r²SCAN+rVV10", "program": "dft", "energy_above_hull_meV_per_atom": 58, "magnetic_order": "none"}, "notes_on_the_results": {"notes": ["The parameters are for atoms at rest. Velocities are for the γ ray of 77.3 keV. The splitting has the sign of eQVzz, for the ground level's tabulated quadrupole moment Q of +547 mb (Stone, IAEA, INDC(NDS)-0833, 2021).", "At Au the isomer shift comes out as +0.58 mm/s.", "By Löwdin's projections in the DFT code, Au's d orbitals hold 9.38 electrons, and dxy + dx²−y² − (dxz + dyz)/2 − dz² is −0.49, with z along the axis of Vzz. These counts move charge from anions to cations, so they compare only between sites with like neighbours, and to about 0.03 electron. A positive imbalance makes Vzz more positive, but uneven p orbitals, which aren't counted, often outweigh it.", "The isomer shift is against a source in Pt, from the density at the nucleus by a straight line that is fitted to the measured shifts of 12 sites. It misses those by nearly a fifth of their range, so the shift isn't given as a value.", "The remaining notes are on the crystal's structure and ground state.", "The crystal's relaxation moved far from the starting structure.", "The ground state's Fermi level lies about 0.3 eV below a gap of about 0.3 eV, with 1 hole between them for every 12 atoms.", "In our runs, under 1% of the halogen-rich crystals that began from a measured structure were metals without moments. So the real crystal may distort, split its valences or take moments, and have a gap, though HSE06 seldom opened one in such a metal's own structure."]}, "run_times": {"this_property": ["r²SCAN+rVV10 single point with electric field gradients (12 atoms, 630 k-points): 51 s on 16 vCPUs (Intel Xeon).", "r²SCAN+rVV10 single point with electric field gradients on a coarser k-mesh as a check (12 atoms, 270 k-points): 2.6 min on 4 vCPUs (Intel Xeon).", "r²SCAN+rVV10 single point (12 atoms, 270 k-points): 20 s on 16 vCPUs (AMD EPYC).", "Together these used 29 vCPU-minutes."]}}